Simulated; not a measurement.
{"fragment": "SiH4", "formula": "SiH4", "face": "Ir(211)", "about": "Part of a network of reactions for the thermal atomic layer deposition of Ir on itself. The slab was cut from the crystal at rev-vdW-DF2's lattice (a = 3.859 Å), and is 8.5 Å thick, with its lowest 50% of atoms held. It has (111) terraces three atoms wide, between (100) steps. In rev-vdW-DF2's tests of this slab with Cl, CO and an adatom, a finer k-mesh than the energies' moved an energy of adsorption by up to 0.008 eV (0.4%), a wider cell (where the site was the same) by 0.009 eV (0.5%), and more held layers by 0.02 eV (1.2%), where the percentages are of those energies' mean size.", "method": "Plane-wave PAW DFT. rev-vdW-DF2 made the structures and vibrations, from starts that learned potentials proposed, and r²SCAN+rVV10, optB88-vdW and RPBE are single points on those structures. optB88-vdW is close kin to rev-vdW-DF2, so their agreement shows little, and RPBE has no dispersion, so it binds large fragments too weakly. A star marks what is adsorbed. Each fragment is alone in its cell on a clean face, where a film that grows is crowded and rough. Energies are electronic, with no zero-point energy unless they say so. The slab is Ir72, with its lowest 36 atoms held, in a cell of 1.09 nm² by 25 Å, with a dipole correction. Its k-mesh is 2×2 shifted for structures and 3×3 shifted for energies, which are extrapolated from a Gaussian smearing of 0.2 eV. Each energy had a search for lower electronic states. rev-vdW-DF2's also tested for a magnet, and the other methods have spin only where it found one. Free molecules and solids were relaxed in rev-vdW-DF2 too, in cells and meshes of their own, and each method has one cutoff for them and the slab. Atoms count as bonded within 1.22 times the sum of their covalent radii plus 0.1 Å, and hollows of different stacking aren't told apart. Wavenumbers are with the slab held still, so by the reduced mass the stretch of a bond to one of its atoms is too low, by up to about half where that atom is much the lighter.", "search": "The learned potential PET-MAD relaxed 32 starts, which were made by bringing the free molecule down onto the face, so a form that lies behind a barrier isn't among them. Another learned potential relaxed 96 more starts. DFT relaxed 3 of the proposed structures.", "known_errors": ["Against 9 binding energies of H, O and small molecules on Ru, Rh and Ir, derived from measurements, the mean absolute error was 0.33 eV (29% of the mean size) in rev-vdW-DF2, 0.49 (43%) in r²SCAN+rVV10, 0.33 (29%) in optB88-vdW and 0.29 (25%) in RPBE. In rev-vdW-DF2, all of them were too strong. RPBE's error is mostly that of NH₃ and two alkanes, which it binds too weakly or not at all. In rev-vdW-DF2, 7 differences between them of over 0.2 eV (0.61 on average) were 25% off, and 100% had the right sign. So rev-vdW-DF2 missed our pass mark (0.2 eV and 25%, with differences under 50% off and 85% right in sign). Trends between faces are barely tested. No measured case had a halogen, a precursor or a large ligand, or was on Mo or a compound.", "A random 75 early fragments were searched again, about three times as hard and from another seed. In rev-vdW-DF2 that found a state over 0.1 eV lower (3% of a mean formation energy) in 6 of them, by at most 0.8 eV. The larger ones among them had had about 50 to 65 starts on PET-MAD, where later ones have 112."], "first_starts_that_became_something_else_on_PET-MAD": {"SiH2* + 2 H*": 19, "SiH* + 3 H*": 13}, "outcome": "No minimum was found in which it stays whole. In rev-vdW-DF2 the lowest of its starts relaxed to SiH2* + 2 H*.", "run_times": ["a search for a fragment's poses with the learned potential PET-MAD (77 atoms): 247 s on 16 vCPUs (Intel Xeon).", "relaxations with a learned potential, and not DFT (77 atoms): 22 s on one shared H100.", "rev-vdW-DF2 relaxation of a slab, 4 runs (72 to 77 atoms): 37 to 591 s each on 16 vCPUs (AMD EPYC, Intel Xeon).", "rev-vdW-DF2 single point on a slab, with a search for lower electronic states, 2 runs (72 atoms): 23 to 314 s each on 16 vCPUs (AMD EPYC).", "r²SCAN+rVV10 single point on a slab, with a search for lower electronic states (72 atoms): 120 s on 16 vCPUs (AMD EPYC).", "optB88-vdW single point on a slab, with a search for lower electronic states (72 atoms): 48 s on 16 vCPUs (AMD EPYC).", "RPBE single point on a slab, with a search for lower electronic states (72 atoms): 37 s on 16 vCPUs (AMD EPYC)."]}